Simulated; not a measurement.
{"formula": "MgGaRhO4", "space_group": "P4_122", "property": "elastic stiffness", "method": {"name": "r²SCAN, from the stresses under strains of about 1% with the atoms relaxed, at 0 K", "program": "dft", "known_error": "In our tests of r²SCAN on semiconductors and insulators without moments, the bulk modulus was typically 6% from the measured one (167 crystals), and the shear modulus 4%, mostly too high (57)."}, "notes": ["The constants are the independent ones, in Voigt's notation, with x along a and y in the plane of a and b.", "The first three moduli are a polycrystal's, as Hill's means of Reuss's and Voigt's bounds, and they give the sound speeds and the Debye temperature. The hydrostatic bulk modulus is a single crystal's, in the limit of zero pressure. The minimum conductivity is Cahill's estimate of what vibrations alone would carry in the same solid fully disordered, at high temperature, and isn't the crystal's.", "An elastically stable crystal can still have unstable vibrations.", "The remaining notes are on the crystal's structure and ground state.", "In our tests on compounds of Rh, Ir, Pd, Pt or Au with oxygen or a halogen, the gap in r²SCAN was typically 30 to 50% narrower than HSE06's, which may itself be too wide."], "structure": {"cell": {"a": 5.912, "c": 8.371}, "sites": [["Mg", "4a", 0, 0.2446, 0], ["Ga", "4c", 0.2513, 0.2513, 0.375], ["Rh", "4b", 0.5, 0.2449, 0], ["O", "8d", 0.0048, 0.2516, 0.7535], ["O", "8d", 0.2509, 0.4886, 0.9944]], "relaxed_in": "r²SCAN", "starting_structure": "a calculated one from the Open Quantum Materials Database"}, "values": {"bulk_modulus_GPa": 201, "shear_modulus_GPa": 83.3, "young_modulus_GPa": 219, "poisson_ratio": 0.32, "elastically_stable": true, "elastic_constants_GPa": {"C11": 310, "C12": 141, "C13": 150, "C33": 307, "C44": 89.4, "C66": 76.6}, "density_g_per_cm3": 5.92, "hydrostatic_bulk_modulus_GPa": 201, "bulk_modulus_bounds_GPa": [201, 201], "shear_modulus_bounds_GPa": [83.1, 83.5], "universal_anisotropy_index": 0.02, "bulk_over_shear_modulus": 2.41, "young_moduli_along_x_y_z_GPa": [217, 217, 207], "linear_compressibilities_along_x_y_z_per_TPa": [1.69, 1.69, 1.61], "longitudinal_sound_speed_km_per_s": 7.26, "transverse_sound_speed_km_per_s": 3.75, "mean_sound_speed_km_per_s": 4.2, "debye_temperature_K": 572, "minimum_lattice_thermal_conductivity_W_per_m_K": 1.7}, "ground_state": {"method": "r²SCAN", "program": "dft", "energy_above_hull_meV_per_atom": 0, "magnetic_order": "none"}, "run_times": {"this_property": ["r²SCAN relaxation in a fixed cell for the elastic constants, 5 runs (28 atoms, 64 k-points): from 18 s (2 steps) to 56 s (4 steps) on 16 vCPUs (Intel Xeon), summing to 3.2 min."]}}